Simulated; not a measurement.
{"material": "Im-3m Fe(111) on P6₃/mmc Ru(0001)", "family": "joints between two conductors", "design": {"substrate": "Ru", "film": "Fe", "fit": 1}, "method": "One abrupt interface between two stoichiometric slabs in vacuum, at 0 K, with the film strained to the substrate. Indices are on the axes of each space group's standard setting. Each crystal was relaxed beforehand in r²SCAN+rVV10 in VASP. The learned potential PET-MAD ranked its faces and endings, and with D3 chose the arrangement, and but for magnetic metals and some other magnets set the film's thinning and inner displacements and each slab's far face, which DFT holds as they are. r²SCAN+rVV10 in our DFT code (PAW, 480 eV, dipole correction) relaxed up to 6 Å on each side of the interface, and the same atoms of each slab alone, for up to three pairs of endings. The values are those of the pair with the highest work of separation less the cost of its two cuts, which is the potential's less what the bare slabs gain in DFT.", "check_against_measurements": {"summary": "The works were compared with published values for 30 pairs. The 6 pairs of solid elements, whose values rest on estimated surface energies, were 0.27 J/m² off (root mean square), but the 24 of a metal on a carbide, nitride or boride, mostly measured as liquid drops and then raised by 28% (the median by which the solid metals' calculated surface energies exceed their liquids' measured surface tensions), were 1.3 J/m² too high on average, and their differences hardly beat predicting none (1.15 against 1.26 J/m²). The work functions of 41 faces, nearly all of elements, were 0.31 eV off, and 0.11 eV too low on average. Works between other compounds, and the distance, are unchecked. About a fifth of the library was added after this comparison: most of its magnets, ordered alloys and semimetals, every crystal of over 24 atoms, and those with Pr, Nd or a noble gas.", "properties": {"work of separation": {"bar": "missed, with an error in a change of 1.18 J/m², against a bar of 0.45 and 1.44 for predicting no change", "least_change_taken_as_resolved": "1.45 J/m²"}, "contact potential": {"bar": "missed, with an error in a change of 0.41 eV, against a bar of 0.30 and 0.82 for predicting no change", "least_change_taken_as_resolved": "0.45 eV"}}}, "warnings": ["Nothing tests how far the two crystals would react in time, or whether this interface could be grown. Other faces, endings or oxygen contents can give very different values."], "substrate": {"formula": "Ru", "space_group": "P6_3/mmc", "lattice_lengths_A": [2.699, 2.699, 4.267], "face": "(0001)", "cells_in_the_ending": 1, "outer_planes_before_relaxing": "Ru, Ru at 2.1 Å", "bare_work_function_eV": 5.14}, "film": {"formula": "Fe", "space_group": "Im-3m", "lattice_lengths_A": [2.855, 2.855, 2.855], "face": "(111)", "cells_in_the_ending": 1, "outer_planes_before_relaxing": "Fe, Fe at 0.8 Å, Fe at 1.6 Å, Fe at 2.5 Å", "note": "The lattice lengths are the unstrained crystal's, and the bare levels the strained film's.", "bare_work_function_eV": 3.89}, "fit": "3 cells of Fe(111) on 7 of Ru(0001), with [11-2] along [5-4-10], in 44.2 Å² and 84 atoms; the film is strained by +2.1% and +2.1% in the plane and −2.3% along its normal", "values": {"work_of_separation_J_per_m2": 4.31, "shortest_distance_across_A": 2.31, "contact_potential_eV": -1.25}, "standard_errors": {}, "definitions": {"work_of_separation_J_per_m2": "The energy to part the interface into two relaxed slabs, with the film still strained.", "shortest_distance_across_A": "The shortest distance between an atom of the substrate and one of the film.", "contact_potential_eV": "The film's work function less the substrate's, on the bare faces that join."}, "search": ["the learned potential PET-MAD, with D3's dispersion, relaxed 32 placings, and has a work of separation of 5.50 J/m² for this one", "Ru ends, before relaxing and in one cell of its face, in Ru, Ru at 2.1 Å", "the potential has no spin, and was given Cr in place of Fe", "in the search, ferromagnetic Fe kept its bulk's structure throughout"], "other_endings": [], "bonding": "shortest distance across 2.31 Å (Fe–Ru, the film's atom first); contacts within 1.17 times their covalent radii and 0.7 Å of both atoms' shortest: Fe–Ru 43.0 per nm² at 2.31–3.00 Å", "structure": {"cell_A": [[-1.35, 7.013, 0.0], [-5.398, -4.675, 0.0], [0.0, 0.0, 35.84]], "symbols": "Ru Ru Ru Ru Ru Ru Ru Ru Ru Ru Ru Ru Ru Ru Ru Ru Ru Ru Ru Ru Ru Ru Ru Ru Ru Ru Ru Ru Ru Ru Ru Ru Ru Ru Ru Ru Ru Ru Ru Ru Ru Ru Fe Fe Fe Fe Fe Fe Fe Fe Fe Fe Fe Fe Fe Fe Fe Fe Fe Fe Fe Fe Fe Fe Fe Fe Fe Fe Fe Fe Fe Fe Fe Fe Fe Fe Fe Fe Fe Fe Fe Fe Fe Fe", "substrate_atoms": 42, "positions_from_the_learned_potential_A": [[-4.05, -0.78, 6.52], [-2.7, -1.56, 8.57], [-4.05, -0.78, 10.72], [-2.71, -1.58, 12.84], [-4.11, -0.79, 14.89], [-2.73, -1.47, 16.93], [-5.4, 1.56, 6.52], [-4.05, 0.78, 8.57], [-5.4, 1.56, 10.72], [-4.06, 0.8, 12.84], [-5.43, 1.57, 15.0], [-3.96, 0.76, 16.93], [-2.7, 1.56, 6.52], [-1.35, 0.78, 8.57], [-2.7, 1.56, 10.72], [-1.33, 0.78, 12.84], [-2.68, 1.61, 14.89], [-1.41, 0.7, 16.93], [-4.05, 3.89, 6.52], [-2.7, 3.12, 8.57], [-4.05, 3.89, 10.72], [-2.69, 3.15, 12.84], [-4.04, 3.86, 15.0], [-2.64, 3.04, 17.3], [-5.4, -3.12, 6.52], [-5.4, 3.12, 8.57], [-5.4, -3.12, 10.72], [-5.4, 3.12, 12.87], [-5.37, -3.1, 15.0], [-5.4, 3.11, 17.26], [-1.35, 3.89, 6.52], [-5.4, -1.56, 8.57], [-1.35, 3.89, 10.72], [-5.43, -1.56, 12.84], [-1.35, 3.89, 15.16], [-5.36, -1.47, 17.31], [-1.35, -0.78, 6.52], [-1.35, 5.45, 8.57], [-1.35, -0.78, 10.72], [-1.33, 5.43, 12.84], [-1.31, -0.82, 14.88], [-1.44, 5.45, 17.29], [-5.4, 3.12, 29.32], [-0.9, 1.56, 28.52], [-1.8, 6.24, 27.71], [-5.4, 3.12, 26.91], [-0.9, 1.56, 26.1], [-1.8, 6.24, 25.3], [-5.4, 3.12, 24.49], [-0.9, 1.56, 23.69], [-1.8, 6.24, 22.88], [-5.4, 3.12, 22.08], [-0.9, 1.56, 21.27], [-1.8, 6.24, 20.47], [-5.4, 3.12, 19.66], [-0.9, 1.56, 18.86], [-1.35, 3.9, 29.32], [-3.6, 4.68, 28.52], [-3.15, 2.34, 27.71], [-1.35, 3.9, 26.91], [-3.6, 4.68, 26.1], [-3.15, 2.34, 25.3], [-1.35, 3.9, 24.49], [-3.6, 4.68, 23.69], [-3.15, 2.34, 22.88], [-1.35, 3.9, 22.08], [-3.6, 4.68, 21.27], [-3.15, 2.34, 20.47], [-1.35, 3.9, 19.66], [-3.6, 4.68, 18.86], [-2.7, 0.0, 29.32], [-4.95, 0.78, 28.52], [-4.5, -1.56, 27.71], [-2.7, 0.0, 26.91], [-4.95, 0.78, 26.1], [-4.5, -1.56, 25.3], [-2.7, 0.0, 24.49], [-4.95, 0.78, 23.69], [-4.5, -1.56, 22.88], [-2.7, 0.0, 22.08], [-4.95, 0.78, 21.27], [-4.5, -1.56, 20.47], [-2.7, 0.0, 19.66], [-4.95, 0.78, 18.86]], "relaxed_positions_A": [[-4.05, -0.78, 6.52], [-2.7, -1.56, 8.57], [-4.05, -0.78, 10.72], [-2.71, -1.57, 12.87], [-4.08, -0.78, 14.94], [-2.71, -1.47, 16.98], [-5.4, 1.56, 6.52], [-4.05, 0.78, 8.57], [-5.4, 1.56, 10.72], [-4.06, 0.79, 12.87], [-5.42, 1.57, 15.02], [-3.96, 0.75, 16.98], [-2.7, 1.56, 6.52], [-1.35, 0.78, 8.57], [-2.7, 1.56, 10.72], [-1.34, 0.78, 12.87], [-2.69, 1.58, 14.94], [-1.42, 0.72, 16.98], [-4.05, 3.89, 6.52], [-2.7, 3.12, 8.57], [-4.05, 3.89, 10.72], [-2.7, 3.13, 12.87], [-4.05, 3.87, 15.02], [-2.66, 3.06, 17.17], [-5.4, -3.12, 6.52], [-5.4, 3.12, 8.57], [-5.4, -3.12, 10.72], [-5.4, 3.12, 12.88], [-5.38, -3.11, 15.02], [-5.4, 3.12, 17.19], [-1.35, 3.89, 6.52], [-5.4, -1.56, 8.57], [-1.35, 3.89, 10.72], [-5.42, -1.56, 12.87], [-1.35, 3.9, 15.07], [-5.38, -1.49, 17.17], [-1.35, -0.78, 6.52], [-1.35, 5.45, 8.57], [-1.35, -0.78, 10.72], [-1.34, 5.44, 12.87], [-1.33, -0.8, 14.94], [-1.42, 5.44, 17.17], [-5.39, 3.12, 29.32], [-0.9, 1.56, 28.52], [-1.8, 6.24, 27.71], [-5.39, 3.12, 26.91], [-0.9, 1.56, 26.1], [-1.8, 6.24, 25.3], [-5.39, 3.12, 24.49], [-0.9, 1.56, 23.68], [-1.8, 6.24, 22.85], [-5.4, 3.12, 22.09], [-0.89, 1.57, 21.3], [-1.84, 6.22, 20.32], [-5.4, 3.12, 19.68], [-0.76, 1.64, 19.0], [-1.35, 3.9, 29.32], [-3.59, 4.68, 28.52], [-3.14, 2.34, 27.71], [-1.35, 3.9, 26.91], [-3.59, 4.68, 26.1], [-3.14, 2.34, 25.3], [-1.35, 3.9, 24.49], [-3.59, 4.68, 23.68], [-3.14, 2.33, 22.85], [-1.35, 3.9, 22.04], [-3.6, 4.67, 21.3], [-3.11, 2.31, 20.32], [-1.35, 3.9, 19.55], [-3.6, 4.53, 19.0], [-2.7, 0.0, 29.32], [-4.94, 0.78, 28.52], [-4.49, -1.56, 27.71], [-2.7, 0.0, 26.91], [-4.94, 0.78, 26.1], [-4.49, -1.56, 25.3], [-2.7, 0.0, 24.49], [-4.94, 0.78, 23.68], [-4.49, -1.55, 22.85], [-2.7, 0.0, 21.99], [-4.96, 0.79, 21.3], [-4.49, -1.51, 20.32], [-2.7, 0.0, 19.39], [-5.08, 0.86, 19.0]], "largest_force_eV_per_A": 0.07}, "run_times": ["structure search with the learned potential PET-MAD and D3 (84 atoms): 130 s on 16 vCPUs (Intel Xeon).", "r²SCAN+rVV10 relaxation of a slab in our DFT code, 3 runs (42 to 84 atoms): 67 to 3,884 s each on 16 vCPUs (AMD EPYC).", "r²SCAN+rVV10 single point of a slab in our DFT code (84 atoms): 767 s on 60 vCPUs (AMD EPYC).", "r²SCAN+rVV10 single point of a slab in our DFT code, 2 runs (42 atoms): 43 to 941 s each on 16 vCPUs (AMD EPYC, Intel Xeon)."]}